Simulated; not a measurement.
{"formula": "CaRu0.75Rh0.25O3", "space_group": "Pnma", "property": "random alloy", "of": {"alloy": "CaRu1-xRhxO3", "x": 0.25}, "method": {"name": "r²SCAN on a special quasirandom cell of 80 atoms, at 0 K and without the entropy of mixing", "program": "The DFT code, and icet 4.0 for the arrangement", "known_error": "We have no test on such alloys, and in our tests on eight alloys of two metals, the mixing energy missed the measured or fitted one by 17 meV per atom on average, and by 48 in Cu–Au."}, "notes": ["In our tests two codes' mixing energies differed by up to 1.3 meV per atom, which here would be 0.03 eV in the interaction parameter.", "In our tests on metals, r²SCAN made strong magnets' moments 14% too large on average, and gave moments to many that have no magnetic order, which can also shift a mixing energy.", "Without a U, r²SCAN's gap in a compound with moments on an open d shell can be several times too narrow, or missing.", "The cell holds only 4 Rh atoms, so it is a rough stand-in for a random alloy.", "The distances are means over each shared site's 6 nearest atoms.", "The formation energy is relative to fcc Ca, hcp Ru, fcc Rh and O₂ molecules."], "structure": {"cell": {"a": 5.549, "b": 7.654, "c": 5.337}, "sites": [["Ca", "4c", 0.061, 0.25, 0.4837], [{"Ru": 0.75, "Rh": 0.25}, "4a", 0, 0, 0], ["O", "4c", 0.4722, 0.25, 0.5972], ["O", "8d", 0.201, 0.5493, 0.6961]], "relaxed_in": "r²SCAN", "starting_structure": "one between the relaxed CaRuO3 and CaRhO3, both begun in the structure of CaRuO3, which is a measured one from the Crystallography Open Database"}, "values": {"mixing_energy_meV_per_atom": -16.8, "interaction_parameter_eV_per_shared_site": -0.449, "formation_energy_eV_per_atom": -2.047, "net_spin_moment_μB_per_atom": 0.35, "mean_sizes_of_spin_moments_in_atomic_spheres_μB": {"Ru": 1.22, "Rh": 0.19, "O": 0.15}, "density_g_per_cm3": 5.56, "volume_Å3_per_atom": 11.33, "volume_above_vegards_law_percent": 0.2, "mean_nearest_neighbour_distances_Å": {"Ru–O": 1.98, "Rh–O": 2.04}}, "ground_state": {"method": "r²SCAN", "program": "dft", "energy_above_hull_meV_per_atom": 3}, "notes_on_the_results": {"notes": ["Among measured and predicted phases the hull is of CaRuO3 (Pnma) and Ca2RhRuO6 (P2_1/c), and lies 20 meV per atom below the end members in this structure, from which the mixing energy is taken.", "The mixing energy takes the end members on the cell's own k-points, and would be −16.8 meV per atom with them on their usual meshes. In our tests on small cells of metals, the k-points left errors of up to 4 meV per atom in the mixing energy.", "The cell's spins were started in the ferromagnetic order that was found for CaRuO3, but any on Rh as they lie in CaRhO3. No other start was tried, so a lower state may exist, and a real alloy's spins may be disordered. The mixing energy is taken from each end member's own lowest state, which for CaRhO3 is ferromagnetic.", "Spin–orbit coupling is left out, though it is strong on Rh and Ru, and can change or remove the moments, and with them the order and any gap.", "The structure is the supercell's average, in CaRuO3's symmetry, and the atoms lie up to 0.09 Å from its sites. A learned potential took the relaxation's first steps, and DFT finished it."]}, "run_times": {"this_property": ["r²SCAN single point, 19 runs: from 9 s (20 atoms, 120 k-points, light settings) to 4.5 min (40 atoms, 54 k-points, spin-polarised, light settings) on 4 vCPUs, summing to 26 min.", "r²SCAN single point, 7 runs (spin-polarised): from 6 s (20 atoms, 144 k-points, light settings) to 77 s (40 atoms, 60 k-points, light settings) on 16 vCPUs, summing to 3.6 min.", "r²SCAN single point (40 atoms, 224 k-points, spin-polarised): 5 s on one H100 GPU.", "r²SCAN relaxation (20 atoms, 200 k-points, spin-polarised, 6 steps): 74 s on 4 vCPUs (Intel Xeon 6975P-C).", "r²SCAN relaxation, 2 runs (spin-polarised): 42 s (20 atoms, 392 k-points, 4 steps) and 1.8 min (40 atoms, 96 k-points, 6 steps) on 16 vCPUs.", "r²SCAN relaxation, 3 runs (spin-polarised, 5 steps): from 4 s (20 atoms, 180 k-points) to 6 s (40 atoms, 96 k-points) on one H100 GPU, summing to 16 s.", "r²SCAN single point with band energies, 2 runs (20 atoms, 448 k-points, spin-polarised): 32 s (bands at 4 k-points) and 56 s (bands at 172 k-points) on 16 vCPUs (Intel Xeon).", "The learned potential PET-MAD, first guess at the structure, which DFT may not use (20 atoms): 11 s on 4 vCPUs (AMD EPYC).", "r²SCAN single point, 2 runs (20 atoms): 13 s (144 k-points, light settings) and 21 s (54 k-points, spin-polarised) on 4 vCPUs (Intel Xeon).", "r²SCAN single point, 30 runs (spin-polarised): from 9 s (20 atoms, 210 k-points, light settings) to 14 min (80 atoms, 120 k-points) on 16 vCPUs, summing to 39 min.", "r²SCAN relaxation, 6 runs (spin-polarised): from 20 s (20 atoms, 180 k-points, 5 steps) to 5.3 min (80 atoms, 60 k-points, 5 steps) on 16 vCPUs, summing to 15 min.", "r²SCAN single point with band energies, 2 runs (20 atoms, 512 k-points, spin-polarised): 33 s (bands at 22 k-points) and 34 s (bands at 205 k-points) on 16 vCPUs.", "The learned potential PET-OMat, relaxations of the shaken end members, with the choice of their supercell (80 atoms): 46 s on 4 vCPUs (AMD EPYC).", "icet and the learned potential PET-OMat, search for a special quasirandom structure, and its relaxation to start DFT from (80 atoms): 41 s on 4 vCPUs (AMD EPYC).", "Together these used 18 vCPU-hours and 21 s of an H100.", "Its runs, timed or not, include those on its pure end members."]}}